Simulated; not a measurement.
{"property": "how strain changes a hop's barrier", "host": "fcc Rh", "formula": "Rh", "defect": "Cu on a site of Rh paired with a vacancy of Rh", "symbol": "Cu_Rh–v_Rh", "method": "Plane-wave PAW DFT, in a supercell of 108 sites with 4×4×4 k-points, Methfessel–Paxton smearing of 0.2 eV and the defect's own symmetry, at 0 K and without vibrations, dispersion or spin–orbit coupling. The starts are the lowest form and the highest saddle of the lowest path for long-range travel that a search with elastic bands had found in r²SCAN, without strain and with an older build. That path keeps the vacancy within 3.9 Å of the guest. PBEsol relaxed the atoms to 0.005 eV/Å without strain, and to 0.01 at each strain of the series. The saddle, to twice those forces, came from a minimum-mode search on 2×2×2 k-points that tested its curvature and order once but not its ends, and was mostly followed by relaxations across that mode and our own Newton steps along it. r²SCAN and RPBE each moved the atoms again, without strain. Each method has its own lattice and elastic constants, and its cutoff's middle is 390 eV in PBEsol, 450 eV in r²SCAN and 390 eV in RPBE. Each relaxed cell was searched for lower electronic states of that symmetry. A strained one starts from the unstrained structure and magnetic order, so another form may come lower under strain. Dipoles come from the stress less the perfect supercell's, averaged over the defect's own symmetry.", "known_error": "This kind missed its check against measurements. The main methods missed five measured migration volumes, all small and four of them in metals, by 93% of their mean size on average, and one in its sign. PBEsol came within 15% on average of ten activation volumes of diffusion in Cu, Ag, Au and Al, but those are mostly the vacancy's formation. Five interstitials' anisotropies at rest in bcc metals came within 4% on average, though four were measured only as one range. No compound or saddle's anisotropy was checked. The k-mesh suits the barrier and the migration volume, in which its error mostly cancels, but is coarse for each state's own relaxation volume and dipole. ", "definitions": "Strain and stress are positive in tension. The conventional cell's a lies along x and its b in the plane of x and y, and tensors are listed as xx, yy, zz, yz, xz and xy. The elastic dipole is minus the formation energy's slope in the strain, with the atoms' chemical potentials fixed. The relaxation volume is that energy's slope in the pressure, where 1 Å³ is 6.24 meV/GPa. It's the crystal's change of volume at a fixed number of sites. An atom's listed neighbours are only its nearest, and may leave out bonds that are over about a tenth longer. So these volumes and the series leave out the new site that a vacancy's atom may take elsewhere, which its formation volume and enthalpy would include. The barrier is the saddle's energy over the lowest form's, which needn't lie beside it, and leaves out the defect's formation. The migration dipole is the saddle's less the mean over the lowest form's orientations, and a positive migration volume means that pressure raises the barrier. Under biaxial strain the crystal is a film on the named plane with a free face, and under uniaxial stress a bar along the named direction with free sides, both by linear elasticity. Planes or directions that are alike in PBEsol are listed apart where another method tells them apart. They may be alike only by chance. Otherwise that method's state has less symmetry, or a slight distortion was averaged away in PBEsol, and then which of them is singled out is arbitrary. Slopes are for the printed orientation under each equivalent plane or direction. The series takes at each sign the one that lowers the energy most, as if the defect could turn, and does so for the form and the saddle separately, so it gives the easiest copy of this hop, which needn't be enough for long-range travel. The barrier's slopes hold only while a strain splits the lowest form's orientations by less than kT.", "notes": ["Another form lay within 0.15 eV of the lowest, and could fall below it under strain."], "host_crystal": {"space_group": "Fm-3m", "a_b_c_Å": {"PBEsol": [3.78, 3.78, 3.78], "r²SCAN": [3.8, 3.8, 3.8], "RPBE": [3.853, 3.853, 3.853]}, "volume_per_atom_Å3": {"PBEsol": 13.5, "r²SCAN": 13.72, "RPBE": 14.3}, "bulk_modulus_GPa": {"PBEsol": 296, "r²SCAN": 282, "RPBE": 239}, "elastic_constants_in_PBEsol_GPa": {"C11": 473, "C12": 208, "C44": 214}}, "lowest_form": {"structure_in_PBEsol": {"point_group_within_0.04_Å": "mm2", "in_words": "One Cu has 11 Rh at 2.63 to 2.72 Å, and lies on a site of Rh, which in the perfect crystal has 12 neighbours at a mean 2.67 Å. A site of Rh, which in the perfect crystal has 12 neighbours at a mean 2.67 Å, is empty, with 1 Cu at 2.62 Å and 11 Rh at 2.63 to 2.64 Å from its middle.", "nearest_atoms_Å": ["Cu -0.93 -0.93 0.00", "Rh -0.94 2.78 0.00", "Rh 2.78 -0.94 0.00", "Rh 0.93 -0.94 1.87", "Rh -0.94 0.93 1.87", "Rh 0.93 2.79 1.86", "Rh 0.93 -0.94 -1.87", "Rh 2.79 2.79 0.00", "Rh 2.79 0.93 1.86", "Rh -0.94 0.93 -1.87", "Rh 0.93 2.79 -1.86", "Rh 2.79 0.93 -1.86", "Rh -2.83 0.92 0.00", "Rh 0.92 -2.83 0.00", "Rh -2.85 -0.96 1.88", "Rh -0.96 -2.85 1.88", "Rh -2.85 -0.96 -1.88", "Rh -0.96 -2.85 -1.88", "Rh -2.85 -2.85 0.00"]}, "Bader_charges_and_volumes_in_PBEsol": "Cu +0.20 e and 11.3 Å³", "elastic_dipole_eV": {"PBEsol": [-11.1, -11.1, -11.3, 0.0, 0.0, 0.6], "r²SCAN": [-10.9, -10.9, -11.0, 0.0, 0.0, 0.6], "RPBE": [-8.7, -8.7, -8.7, 0.0, 0.0, 0.5]}, "relaxation_volume_Å3": {"PBEsol": -6.0, "r²SCAN": -6.2, "RPBE": -5.8}}, "saddle": {"structure_in_PBEsol": {"point_group_within_0.04_Å": "m", "in_words": "One Cu has 10 Rh at 2.42 to 2.69 Å, and lies 0.20 Å from a site of Rh, which in the perfect crystal has 12 neighbours at a mean 2.67 Å. One Rh lies between the sites, with 1 Cu at 2.42 Å and 3 Rh at 2.42 to 2.49 Å. A site of Rh, which in the perfect crystal has 12 neighbours at a mean 2.67 Å, is empty, with 10 Rh at 2.57 to 2.78 Å and 1 Cu at 2.84 Å from its middle. A second has the same distances.", "nearest_atoms_Å": ["Cu -1.53 -0.74 0.74", "Rh 0.46 0.22 -0.22", "Rh -1.48 1.24 -1.24", "Rh 2.54 -0.72 0.72", "Rh 2.51 1.22 -1.22", "Rh -3.27 -0.69 2.60", "Rh -3.27 -2.60 0.69", "Rh 0.53 -0.63 2.48", "Rh 0.53 -2.48 0.63", "Rh 0.54 1.16 -3.03", "Rh 0.54 3.03 -1.16", "Rh -1.36 -2.58 2.58", "Rh -3.26 1.22 0.69", "Rh -3.26 -0.69 -1.22", "Rh -1.34 1.21 2.54", "Rh 0.54 3.07 2.54", "Rh 0.54 -2.54 -3.07", "Rh -1.34 -2.54 -1.21", "Rh -1.34 3.08 0.69", "Rh -1.34 -0.69 -3.08"]}, "Bader_charges_and_volumes_in_PBEsol": "Cu +0.17 e and 10.5 Å³; Rh +0.03 e and 16.5 Å³", "elastic_dipole_eV": {"PBEsol": [0.0, -11.4, -11.4, 0.4, 0.5, -0.5], "r²SCAN": [-0.3, -10.8, -10.8, 0.7, 0.5, -0.5], "RPBE": [1.2, -8.8, -8.8, 0.6, 0.4, -0.4]}, "relaxation_volume_Å3": {"PBEsol": -4.1, "r²SCAN": -4.1, "RPBE": -3.7}}, "hop": {"largest_moves_between_its_ends": "Rh by (0.0, 1.9, 1.9) Å", "barrier_eV": {"PBEsol": 1.75, "r²SCAN": 1.62, "RPBE": 1.53}, "migration_dipole_eV": {"PBEsol": [11.2, -0.2, -0.2, 0.4, 0.5, -0.5], "r²SCAN": [10.7, 0.1, 0.1, 0.7, 0.5, -0.5], "RPBE": [9.9, -0.1, -0.1, 0.6, 0.4, -0.4]}, "migration_volume_Å3": {"PBEsol": 1.9, "r²SCAN": 2.1, "RPBE": 2.2}, "slopes_of_the_barrier": {"meV_per_%_of_biaxial_strain": {"(1 1 1), (1 -1 -1)": {"PBEsol": -48, "r²SCAN": -45, "RPBE": -43}, "(1 1 -1)": {"PBEsol": -66, "r²SCAN": -70, "RPBE": -61}, "(1 -1 1)": {"PBEsol": -47, "r²SCAN": -51, "RPBE": -47}}, "meV_per_%_of_strain_under_uniaxial_stress": {"[1 0 0]": {"PBEsol": -113, "r²SCAN": -106, "RPBE": -100}, "[0 1 0], [0 0 1]": {"PBEsol": 36, "r²SCAN": 32, "RPBE": 30}}}, "classical_rates_with_an_assumed_prefactor_of_1e13_per_s": {"at_400_°C": {"log10_of_hops_per_s": {"PBEsol": -0.1, "r²SCAN": 0.9, "RPBE": 1.5}, "factor_at_1_GPa_of_pressure": {"PBEsol": 0.81, "r²SCAN": 0.8, "RPBE": 0.79}, "range_of_the_methods_in_decades": 1.6}}}, "agreement_of_the_methods": "Each of the defect's volumes and slopes has 3 methods. Of the 8 that aren't close to zero, they agree on every sign, and their range is a median 12% of the largest size.", "series_in_PBEsol": {"hydrostatic_pressure": {"volume_change_%": [-1.5, 0.0, 1.5], "pressure_GPa": [4.63, 0.0, -4.26], "lowest_form": {"mean_distance_from_Cu_to_its_11_nearest_Rh_Å": [2.649, 2.664, 2.681], "mean_distance_from_an_empty_site_of_Rh_to_its_neighbours_Å": [2.618, 2.636, 2.654]}, "saddle": {"mean_distance_from_Cu_to_its_10_nearest_Rh_Å": [2.588, 2.603, 2.619], "mean_distance_from_an_empty_site_of_Rh_to_its_neighbours_less_any_that_has_left_its_site_Å": [2.668, 2.684, 2.7]}, "barrier_eV": [1.806, 1.752, 1.7]}, "biaxial_strain_on_(1 1 1)_unless_another_is_named": {"strain_%": [-2.0, -1.0, 0.0, 1.0, 2.0], "stress_GPa": [-14.8, -6.96, 0.0, 6.14, 11.53], "volume_change_per_unit_strain": 1.47, "lowest_form": {"plane": ["(1 1 1)", "(1 1 1)", null, "(1 -1 -1)", "(1 -1 -1)"], "mean_distance_from_Cu_to_its_11_nearest_Rh_Å": [2.631, 2.647, 2.664, 2.679, 2.693], "mean_distance_from_an_empty_site_of_Rh_to_its_neighbours_Å": [2.602, 2.619, 2.636, 2.654, 2.672]}, "saddle": {"plane": ["(1 -1 1)", "(1 -1 1)", null, "(1 1 -1)", "(1 1 -1)"], "mean_distance_from_Cu_to_its_10_nearest_Rh_Å": [2.571, 2.587, 2.603, 2.623, 2.642], "mean_distance_from_an_empty_site_of_Rh_to_its_neighbours_less_any_that_has_left_its_site_Å": [2.656, 2.67, 2.684, 2.699, 2.714]}, "barrier_eV": [1.835, 1.8, 1.752, 1.688, 1.614]}, "uniaxial_stress_along_[1 0 0]_unless_another_is_named": {"strain_%": [-1.0, 0.0, 1.0], "stress_GPa": [-3.49, 0.0, 3.43], "volume_change_per_unit_strain": 0.39, "lowest_form": {"direction": ["[0 0 1]", null, "[1 0 0]"], "mean_distance_from_Cu_to_its_11_nearest_Rh_Å": [2.657, 2.664, 2.667], "mean_distance_from_an_empty_site_of_Rh_to_its_neighbours_Å": [2.631, 2.636, 2.64]}, "saddle": {"direction": ["[0 1 0]", null, "[1 0 0]"], "mean_distance_from_Cu_to_its_10_nearest_Rh_Å": [2.601, 2.603, 2.61], "mean_distance_from_an_empty_site_of_Rh_to_its_neighbours_less_any_that_has_left_its_site_Å": [2.68, 2.684, 2.688]}, "barrier_eV": [1.715, 1.752, 1.64]}}, "run_times": ["PBEsol relaxation and search for lower states of the perfect supercell, in the DFT code (108 atoms): 56 s on 32 vCPUs (AMD EPYC).", "PBEsol relaxation and search for lower states, in the DFT code (107 atoms): 212 s on 32 vCPUs (AMD EPYC).", "PBEsol relaxations and searches for lower states under strain of the perfect supercell, in the DFT code, 8 runs (108 atoms): 118 to 452 s each on 32 vCPUs (AMD EPYC).", "PBEsol relaxations and searches for lower states under strain, in the DFT code, 3 runs (107 atoms): 426 to 1,605 s each on 32 vCPUs (AMD EPYC).", "PBEsol saddle search, in the DFT code (107 atoms): 309 s on 32 vCPUs (AMD EPYC).", "PBEsol saddle search and search for lower states, in the DFT code (107 atoms): 325 s on 32 vCPUs (AMD EPYC).", "PBEsol saddle searches and searches for lower states under strain, in the DFT code, 3 runs (107 atoms): 804 to 1,293 s each on 32 vCPUs (AMD EPYC).", "r²SCAN relaxation and search for lower states of the perfect supercell, in the DFT code (108 atoms): 114 s on 32 vCPUs (AMD EPYC).", "r²SCAN relaxation and search for lower states, in the DFT code (107 atoms): 370 s on 32 vCPUs (AMD EPYC).", "r²SCAN saddle search and search for lower states, in the DFT code (107 atoms): 708 s on 32 vCPUs (AMD EPYC).", "RPBE relaxation and search for lower states of the perfect supercell, in the DFT code (108 atoms): 70 s on 32 vCPUs (AMD EPYC).", "RPBE relaxation and search for lower states, in the DFT code (107 atoms): 209 s on 32 vCPUs (AMD EPYC).", "RPBE saddle search and search for lower states, in the DFT code (107 atoms): 432 s on 32 vCPUs (AMD EPYC)."]}